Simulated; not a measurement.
{"formula": "SrYIn2", "space_group": "P4/mmm", "property": "plasma frequency and Fermi velocity", "method": {"name": "r²SCAN", "program": "The DFT code and BoltzTraP2 26.3.1", "known_error": "In our tests on 28 metals, its plasma frequencies missed the measured ones by 13% in the median and were mostly too high, most of all in the magnets Fe and FeSn, at 1.7 and 2.6 times the measured."}, "notes": ["BoltzTraP2 interpolated the bands from 5219 irreducible k-points. The sums over the Fermi surface are at 300 K, without spin–orbit coupling. The plasma frequency is Drude's, unscreened. All electrons are taken to have one mean free path λ, which isn't calculated. Correlations that make electrons heavier are left out."], "caution": "The crystal's structure or ground state is in some doubt; see the notes after the results.", "values": {"plasma_frequency_eV": 4.62, "rms_fermi_velocity_1e5_m_per_s": 6.61, "resistivity_times_mean_free_path_1e-16_ohm_m2": 16.4, "lowest_plasma_frequency_eV": 4.58, "highest_plasma_frequency_eV": 4.63, "resistivity_times_mean_free_path_along_best_axis_1e-16_ohm_m2": 15.9, "resistivity_times_mean_free_path_along_worst_axis_1e-16_ohm_m2": 17.6}, "structure": {"cell": {"a": 5.565, "c": 3.803}, "sites": [["Sr", "1a", 0, 0, 0], ["Y", "1c", 0.5, 0.5, 0], ["In", "2e", 0, 0.5, 0.5]], "relaxed_in": "r²SCAN", "starting_structure": "a calculated one from the Alexandria database"}, "ground_state": {"method": "r²SCAN", "program": "dft", "energy_above_hull_meV_per_atom": 73, "magnetic_order": "none"}, "notes_on_the_results": {"notes": ["The plasma frequency is 4.63 eV in the ab plane and 4.58 along c, with a root mean square of 4.62. On their own k-mesh, these sums have 0.55 states per eV and atom at the Fermi level.", "The resistivity times λ is 15.9 × 10⁻¹⁶ Ω m² in the ab plane and 17.6 along c, with a harmonic mean of 16.4.", "The remaining notes are on the crystal's structure and ground state.", "The crystal's relaxation began in space group Cmmm with 4 atoms in the primitive cell, and ended within 0.03 Å of the higher symmetry of space group P4/mmm.", "Another structure of this formula, one from Alexandria in space group P4/mmm too but with its atoms arranged differently, lies 55 meV per atom below the crystal."]}, "run_times": {"this_property": ["r²SCAN single point with band energies, 6 runs (4 atoms, 350 k-points): from 11 s (bands at 111 k-points) to 22 s (bands at 320 k-points) on 4 vCPUs (Intel Xeon), summing to 1.8 min.", "r²SCAN single point with band energies, 4 runs (4 atoms, 350 k-points): from 11 s (bands at 723 k-points) to 22 s (bands at 2,609 k-points) on 16 vCPUs (Intel Xeon), summing to 70 s.", "BoltzTraP2, band interpolation and Boltzmann transport, 4 runs (4 atoms, 4 bands): from 7 s (723 irreducible k-points) to 19 s (1,884 irreducible k-points) on 4 vCPUs (AMD EPYC), summing to 42 s.", "BoltzTraP2, band interpolation and Boltzmann transport (4 atoms, 4 bands, 5,219 irreducible k-points): 1.8 min on 32 vCPUs (AMD EPYC).", "Together these used 84 vCPU-minutes."]}}